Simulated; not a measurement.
{"formula": "CaCu2S2", "space_group": "P-3m1", "property": "point defect", "of": {"defect": "Cu on Ca's site"}, "method": {"name": "r²SCAN supercell at one k-point, searched from several starting structures in PBEsol, corrected for its size, and set against HSE06's band edges", "program": "VASP 6.6.1, with our DFT code for the band edges and the permittivity, and pydefect 0.10.1 for the correction", "known_error": "This sort of defect wasn't checked systematically, but donors' levels deeper than 0.1 eV were 0.4 eV from measured ones on average, and anion vacancies' 0.6 eV; formation energies were 0.5 eV off for Schottky and Frenkel pairs, nearly all in halides, and a like calculation of neutral oxygen vacancies was 0.8 eV off."}, "notes": ["Charges from +1 to −3 were calculated, in a supercell of 60 atoms whose images lie 10.1 Å apart. There, at one mean-value k-point, away from Γ, VASP relaxed 21 defect structures with PBEsol, and then, with r²SCAN, the best at each charge that the defect held. A relaxation stops, often at its first step in the second functional, once it is predicted to gain under 4 meV more in the first or 8 meV in the second, and that gain is counted. One that runs out of steps may have up to 50 meV left. The size correction (after Kumagai and Oba) uses a static permittivity of 12.3 to 13.0 by axis.", "Where Cu has a partly filled d or f shell, its levels are less sure, since r²SCAN misplaces such a shell.", "The remaining notes are on the crystal's structure and ground state.", "r²SCAN puts Cu's and Ag's filled d levels too high, so such a compound's gap is typically 0.6 to 1.1 eV too narrow, and can close."], "caution": "Some of these results are doubtful; see the notes after them.", "structure": {"cell": {"a": 3.894, "c": 6.506}, "sites": [["Ca", "1a", 0, 0, 0], ["Cu", "2d", "1/3", "2/3", 0.3744], ["S", "2d", "1/3", "2/3", 0.7412]], "relaxed_in": "r²SCAN", "starting_structure": "a measured one from the Crystallography Open Database"}, "values": {"host_band_gap_eV": 2.42, "stable_charges": [0, -1], "transition_levels": [{"charges": "0/-1", "above_valence_band_eV": 0.07, "below_conduction_band_eV": 2.35, "kind": "shallow acceptor"}], "formation_energy_with_fermi_level_at_valence_band_top_eV": {"0": 1.12, "-1": 1.18, "-2": 4.49, "-3": 6.83}, "formation_energy_with_fermi_level_in_mid_gap_eV": -0.03, "growth_for_these_energies": {"favours_the_defect": "most", "chemical_potentials_from_elements_at_0_K_eV": {"Cu": 0.0, "Ca": -4.25}, "in_equilibrium_with": ["the phases into which the crystal would decompose, in its place", "elemental Cu", "solid CaS from the Materials Project", "solid Cu₃S₂ (structure by analogy)"]}}, "ground_state": {"method": "r²SCAN", "program": "our DFT code", "energy_above_hull_meV_per_atom": 17, "magnetic_order": "none"}, "notes_on_the_results": {"notes": ["Aligned by the mean electrostatic potential, HSE06's valence-band top lies 0.69 eV below r²SCAN's, and its conduction-band bottom 0.10 eV above r²SCAN's, whose gap is 1.63 eV with the supercell's settings. Unless it is said below, a deep level stays put while those edges move, so its depth changes by that edge's shift.", "The level (0/−1) is shallow: no deeper state of its hole was found by a search that began in PBEsol, and a hydrogen-like model with a calculated band mass of 0.75 free-electron masses binds it by roughly 0.065 eV.", "At a charge of −1, it has 3 S at 2.29 Å and 3 Cu at 2.54 Å, where Ca had 6 S at 2.81 Å and 6 Cu at 3.31 Å (of which 3 Cu are now 4.54 to 4.57 Å away and 3 S are now 3.95 to 3.98 Å away), and lies 1.6 Å off the site.", "These energies put the crystal 17 meV per atom above its competing phases of other formulas, which is within the functional's error, so it is taken as level with them, which narrows the chemical potentials' range or fixes them.", "With the Fermi level less than 1.24 eV below the conduction-band bottom its energy is below zero, so it would form until it had pushed the Fermi level back.", "At a charge of −2, where it isn't stable, the last carriers may be the band's own, which only so small a cell holds near the defect. Only the nearest neighbours are listed, so longer bonds may be left out. HSE06 often makes so wide a gap too narrow, by a few tenths of an eV or, in the widest, by over 2 eV, so levels may lie further from one edge or both than is given, and one just inside the true gap may be missed. The edges' error also passes into the formation energies of charged states, and of those with a shallow or localised carrier.", "The remaining notes are on the crystal's structure and ground state.", "Only estimates put some other structures of this formula higher, so one may still be lower. They rest partly on a stored DFT result in our DFT code's r²SCAN+rVV10, shifted by a fit to the scale of our DFT code's r²SCAN, and partly on a structure that a learned potential relaxed, and DFT didn't."]}, "run_times": {"this_property": ["Our DFT code, r²SCAN single point (5 atoms, 144 k-points): 5 s on 4 vCPUs (AMD EPYC).", "Our DFT code, HSE06 single point with band energies (5 atoms, 144 k-points, bands at 2 k-points): 21 s on 16 vCPUs (AMD EPYC).", "Our DFT code, r²SCAN single point with band energies (5 atoms, 243 k-points, bands at 4 k-points): 5 s on 4 vCPUs (AMD EPYC).", "Our DFT code, r²SCAN DFPT Γ-point phonons, permittivity and Born charges with their ground state (5 atoms, 196 k-points, further k-points of its own for the field's response): 46 s on 4 vCPUs (AMD EPYC).", "pydefect, finite-size charge corrections, 21 runs: 2 to 3 s each on 4 vCPUs, summing to 51 s.", "Its runs, timed or not, include those on the perfect crystal, and any on an element, but not those behind its hull of competing phases."]}}